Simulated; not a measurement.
{"formula": "Sm6Co2In", "space_group": "Immm", "property": "magnetic ground state among collinear orders", "method": {"name": "r²SCAN", "program": "our DFT code", "known_error": "On metals of V to Ni other than oxides and halides in our tests, it told rightly whether a magnet has a net moment or is an antiferromagnet in 82 of 96, made strong magnets' net moments 14% too large on average, and gave moments to 13 of 22 that have no magnetic order. Its competing phases and elements may have used any of our builds. Put on one zero, their energies agreed within 0.13 meV per atom in nine of ten, but about one magnetic run in fifty ended in another state."}, "notes": ["The moments are spins alone, and a site's is that within a sphere whose radius is about 0.4 of its atom's shortest bond.", "A label such as Sm1 counts that element's sites, in the structure's order.", "Sm is calculated as trivalent, with its 4f electrons held in the core, so their moment and levels are left out. Its PAW file is pslibrary's, regenerated with an added f projector that was set by agreement with VASP.", "r²SCAN puts the magnetic metals Cr, Fe and Co too low in energy beside many of their compounds, so one that has been made can seem unstable, most of all where that element is among its competing phases.", "Plain r²SCAN's moments in the antiferromagnetic metals that we tested were about right where the measured ones are large, but 1 to 2 μB too high where those are about 2 μB or less. Plain r²SCAN also gives moments, small or large, to many metals that have no magnetic order."], "caution": "Some of these results are doubtful; see the notes after them.", "values": {"magnetic_order_without_4f_moments": "antiferromagnetic", "kind_of_order_is_decided_in_this_method": true, "net_moment_without_4f_moments_μB_per_formula_unit": 0.0, "site_moments_without_4f_moments_μB": {"Sm1": [0.14, -0.14], "Sm2": [0.12, -0.12], "Co1": [1.12, -1.12], "Co2": [1.04, -1.04], "In2": [0.03, -0.03]}, "list_of_orders": [{"order": "the ground state's order (spins opposed in none of the Co2–Co2 pairs at 2.21 Å, none of the Co1–Co2 pairs at 4.29 Å and all at 5.93 Å)", "energy_meV_per_magnetic_atom": -22}, {"order": "spins opposed in none of the Co2–Co2 pairs at 2.21 Å, none of the Co1–Co2 pairs at 4.29 Å and half at 5.93 Å", "energy_meV_per_magnetic_atom": -17.2}, {"order": "spins opposed in none of the Co2–Co2 pairs at 2.21 Å, all of the Co1–Co2 pairs at 4.29 Å and all at 5.93 Å", "energy_meV_per_magnetic_atom": -10.9}, {"order": "parallel spins on Co1 and Co2", "energy_meV_per_magnetic_atom": 0}, {"order": "spins opposed in all of the Co2–Co2 pairs at 2.21 Å, all of the Co1–Co2 pairs at 4.29 Å and half at 5.93 Å (0.4 to 1.1 μB on Co)", "energy_meV_per_magnetic_atom": 3.2}]}, "structure": {"cell": {"a": 9.471, "b": 9.994, "c": 10.209}, "sites": [["Sm", "8l", 0, 0.2982, 0.2358], ["Sm", "8m", 0.1857, 0, 0.1742], ["Sm", "8n", 0.2854, 0.3179, 0], ["Co", "4g", 0, 0.1646, 0], ["Co", "4i", 0, 0, 0.3914], ["In", "2b", 0, 0.5, 0.5], ["In", "2d", 0.5, 0, 0.5]], "relaxed_in": "r²SCAN", "starting_structure": "a calculated one from the Materials Project"}, "ground_state": {"method": "r²SCAN", "program": "our DFT code", "energy_above_hull_meV_per_atom": 21}, "notes_on_the_results": {"notes": ["By their coarse meshes of k-points, the list's energies can be several meV off.", "Spins are parallel out to 4.32 Å, and opposed in all of the Co1–Co2 pairs at 5.91 Å and in none at 6.43 Å. The spins form alternating (100) layers, 4.7 Å apart.", "This is the lowest state found from 19 collinear starts. The list's distances and energies, per Co, are from rougher runs with fewer k-points, on the structure relaxed from parallel spins. With the two compared states relaxed and with the full k-points, this state lies 23 meV per Co below the state whose large Co spins are parallel. The list leaves out further states, from −10.8 up."]}}